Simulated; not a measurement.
{"formula": "InCr3Te3", "space_group": "P6_3/m", "property": "band gap", "method": {"name": "HSE06, without phonons or spin–orbit coupling, but for the values that name the coupling", "program": "dft", "known_error": "In our tests on 44 magnetic insulators of 3d metals, HSE06 missed the measured gap, mostly an edge of absorption, by 0.7 eV on average, and was usually too wide."}, "notes": ["HSE06 can open a false gap in a magnetic chalcogenide, pnictide or intermetallic compound of V, Cr, Fe, Co or Ni that is really a metal, or make a real gap far too wide: in one of our tests three times the measured one.", "That is with the moments along c, and is only an estimate, since a magnet's band edges may be other states in the two methods.", "The remaining notes are on the crystal's structure and ground state.", "r²SCAN can choose the wrong magnetic order, or give one to a crystal that really has none.", "r²SCAN puts the magnetic metals Cr, Fe and Co too low in energy beside many of their compounds, so this crystal's energy above the hull may be too high."], "caution": "The crystal's structure or ground state is in some doubt; see the notes after the results.", "structure": {"cell": {"a": 9.438, "c": 4.727}, "sites": [["In", "2c", "1/3", "2/3", 0.25], ["Cr", "6h", 0.0385, 0.2025, 0.25], ["Te", "6h", 0.3656, 0.2964, 0.25]], "relaxed_in": "r²SCAN", "starting_structure": "a guess, made by putting other elements into another crystal's structure, and relaxing or resizing it with learned potentials"}, "values": {"band_gap_eV": 0.9, "gap_type": "indirect", "valence_top_at": "K", "conduction_bottom_at": "H", "least_direct_gap_eV": 1.05, "least_direct_gap_at": "Γ", "band_gap_with_spin_orbit_eV": 0.81}, "ground_state": {"method": "r²SCAN", "program": "dft", "energy_above_hull_meV_per_atom": 104, "band_gap_eV": 0.46, "band_gap_with_spin_orbit_eV": 0.37, "magnetic_order": "antiferromagnetic"}, "notes_on_the_results": {"notes": ["The gap with spin–orbit coupling is HSE06's, less the 0.09 eV that the coupling takes from the gap in r²SCAN on this structure.", "The remaining notes are on the crystal's structure and ground state.", "The crystal's relaxation moved far from the starting structure."]}, "run_times": {"this_property": ["HSE06 single point with band energies (14 atoms, 45 k-points, bands at 5 k-points, spin-polarised): 2.9 min on 16 vCPUs (Intel Xeon).", "HSE06 single point with band energies (14 atoms, 45 k-points, bands at 5 k-points, spin-polarised): 1.9 min on 32 vCPUs (Intel Xeon).", "PBEsol+U single point, 2 runs (14 atoms, 12 k-points, spin-polarised): 7 to 12 s each on 4 vCPUs (Intel Xeon).", "PBEsol+U search for the lowest filling of the orbitals (14 atoms, 12 k-points, spin-polarised, light settings): 39 s on 4 vCPUs (Intel Xeon).", "Together these used 1.8 vCPU-hours."]}}